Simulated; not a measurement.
{"formula": "Mg2P2Se6", "space_group": "R-3", "property": "point defect", "of": {"defect": "F on Se's site"}, "method": {"name": "r²SCAN+rVV10 supercell at one k-point, searched from several starting structures in PBEsol, corrected for its size, and set against HSE06's band edges", "program": "VASP 6.6.1, with our DFT code for the band edges and the permittivity, and pydefect 0.10.1 for the correction", "known_error": "Twenty donors' levels were 0.15 eV from measured ones on average, but the seven deeper than 0.1 eV were 0.4 off and the worst 1.4; formation energies were 0.5 eV off for Schottky and Frenkel pairs, nearly all in halides, and a like calculation of neutral oxygen vacancies was 0.8 eV off."}, "notes": ["Charges from +1 to −1 were calculated, in a supercell of 50 atoms whose images lie 10.0 Å apart. There, at one mean-value k-point, away from Γ, VASP relaxed eight defect structures with PBEsol, and then, with r²SCAN+rVV10, the best at each charge that the defect held. A relaxation stops, often at its first step in the second functional, once it is predicted to gain under 4 meV more in the first or 8 meV in the second, and that gain is counted. One that runs out of steps may have up to 50 meV left. The size correction (after Kumagai and Oba) uses a static permittivity of 5.0 to 10.5 by axis.", "The remaining notes are on the crystal's structure and ground state.", "The gap in r²SCAN+rVV10 is typically 20 to 30% too narrow, by our tests."], "caution": "Some of these results are doubtful; see the notes after them.", "values": {"host_band_gap_eV": 3.01, "stable_charges": [1, 0, -1], "transition_levels": [{"charges": "+1/0", "above_valence_band_eV": 0.55, "below_conduction_band_eV": 2.46}, {"charges": "0/-1", "above_valence_band_eV": 0.9, "below_conduction_band_eV": 2.11}], "formation_energy_with_fermi_level_at_valence_band_top_eV": {"+1": 1.07, "0": 1.61, "-1": 2.51}, "formation_energy_with_fermi_level_in_mid_gap_eV": 1.01, "growth_for_these_energies": {"favours_the_defect": "most", "chemical_potentials_from_elements_at_0_K_eV": {"F": -4.08, "Se": -0.02}, "in_equilibrium_with": ["solid PSe from the Materials Project", "solid MgF₂ from the Materials Project"]}, "unpaired_electrons": {"+1": 0, "0": 1, "-1": 0}, "capture_of_a_carrier": {"charge_before": 0, "captures": "electron", "zero_phonon_line_eV": 2.11, "relaxation_energy_eV": 0.6, "mean_phonon_energy_meV": 35, "huang_rhys_factor": 17.1, "classical_barrier_to_nonradiative_capture_eV": 0.94, "emission_peak_if_radiative_eV": 1.51, "emission_width_at_300_K_eV": 0.45}}, "structure": {"cell": {"a": 6.394, "c": 20.234}, "sites": [["Mg", "6c", 0, 0, 0.1678], ["P", "6c", 0, 0, 0.4451], ["Se", "18f", 0.0016, 0.3384, 0.2514]], "relaxed_in": "r²SCAN+rVV10", "starting_structure": "a measured one from the Crystallography Open Database"}, "ground_state": {"method": "r²SCAN+rVV10", "program": "our DFT code", "energy_above_hull_meV_per_atom": 0, "magnetic_order": "none"}, "notes_on_the_results": {"notes": ["Aligned by the mean electrostatic potential, HSE06's valence-band top lies 0.33 eV below r²SCAN+rVV10's, and its conduction-band bottom 0.24 eV above r²SCAN+rVV10's, whose gap is 2.44 eV with the supercell's settings. Unless it is said below, a deep level stays put while those edges move, so its depth changes by that edge's shift.", "At a charge of +1, it has 1 P at 1.63 Å, where Se had 1 P at 2.19 Å, and lies 0.7 Å off the site. At a charge of 0, with one unpaired electron and 70% of the atoms' spin on one P and two Se, it has 2 Mg at 1.93 Å, where Se had 1 P at 2.19 Å (of which 1 P is now 2.87 Å away), and lies 1.0 Å off the site. At a charge of −1, it has 2 Mg at 1.91 Å, where Se had 1 P at 2.19 Å (of which 1 P is now 2.84 Å away), and lies 1.1 Å off the site.", "At a charge of 0 the defect can capture an electron from the conduction-band bottom, which frees 2.11 eV. The atoms then move, by 2.6 amu^½ Å in mass-weighted distance, and give 0.60 eV to phonons, so the emission peaks at 1.51 eV. Of that relaxation, 0.08 eV is the correction for the cell's size, mostly for the ions' polarisation beyond it. The motion and its forces are only those within the cell. By the forces that set off that motion, the phonons' mean energy is 35 meV, and so the Huang–Rhys factor is 17. That makes the band 0.34 eV wide at half its height in the cold, and 0.45 eV at 300 K. The two states' parabolas cross 0.94 eV up, which is the classical barrier to capture without light. Any error in HSE06's gap passes into these energies. Stiff modes rule the phonons' mean energy, so the Huang–Rhys factor is a lower bound. The electron is taken from its band's edge, though by this method it first traps itself in this crystal, by perhaps 0.26 eV, which would lower the zero-phonon line by as much. In our tests in GaN, this method's emission peaks were 0.15 to 0.9 eV too low.", "F₂ is taken as no richer than at 1000 K and 1 bar, and all else is at 0 K. With the Fermi level less than 0.50 eV below the conduction-band bottom its energy is below zero, so it would form until it had pushed the Fermi level back.", "Only the nearest neighbours are listed, so longer bonds may be left out. HSE06 often makes so wide a gap too narrow, by a few tenths of an eV or, in the widest, by over 2 eV, so levels may lie further from one edge or both than is given, and one just inside the true gap may be missed. The edges' error also passes into the formation energies of charged states, and of those with a shallow or localised carrier."]}, "run_times": {"this_property": ["Our DFT code, r²SCAN single point, 2 runs (10 atoms): 6 s (50 k-points) and 24 s (196 k-points) on 4 vCPUs (Intel Xeon).", "Our DFT code, r²SCAN single point with band energies, 4 runs (10 atoms): from 7 s (50 k-points, bands at 45 k-points) to 22 s (50 k-points, bands at 65 k-points) on 4 vCPUs, summing to 48 s.", "Our DFT code, HSE06 single point with band energies (10 atoms, 50 k-points, bands at 4 k-points): 74 s on 16 vCPUs (AMD EPYC).", "Our DFT code, r²SCAN DFPT Γ-point phonons, permittivity and Born charges with their ground state (10 atoms, 81 k-points, further k-points of its own for the field's response): 52 s on 16 vCPUs (AMD EPYC).", "pydefect, finite-size charge corrections, 9 runs: 2 s each on 4 vCPUs (AMD EPYC), summing to 18 s.", "Its runs, timed or not, include those on the perfect crystal, and any on an element, but not those behind its hull of competing phases."]}}